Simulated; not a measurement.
{"formula": "Sr6MnIn(BO3)6", "space_group": "P-1", "property": "surface energy and band edges", "of": {"face": "(1 0 -3)", "terminations": ["2 O, with BO at 0.16 Å beneath it as cut", "2 O, with Sr3B3O5 at 0.34 Å, 2 O at 0.66 Å and MnIn at 0.81 Å beneath it as cut"]}, "method": {"name": "r²SCAN+U (U = 1.7 eV on Mn) on a slab", "program": "dft"}, "notes": ["The cut breaks 18.0 Sr–O (2.53 to 2.86 Å), 2.6 B–O (1.37 to 1.39 Å), 1.3 In–O (2.20 Å) and 1.3 Mn–O (2.18 Å) bonds per nm², for the two new faces together.", "The slab's two sides differ, so its energy and stress are their means, and any pair of numbers is in the order of the terminations.", "In the slab, the orbitals that have a U started from the crystal's own filling. The free atoms were slightly shaken. The outer ions' other fillings weren't searched, and one may lie lower.", "The slab is bare and stoichiometric. A learned potential (PET-OMat) chose its cut and starting positions, from which r²SCAN+U relaxed it.", "The remaining notes are on the crystal's structure and ground state.", "In our tests on oxides, the gap in r²SCAN with a U missed measured ones by 0.5 eV on average, and was about as often too wide as too narrow.", "r²SCAN+U can choose the wrong magnetic order, or give one to a crystal that really has none.", "With a U, an order of the d orbitals can distort a crystal far more than it really does."], "caution": "Some of these results are doubtful; see the notes after them.", "structure": {"cell": {"a": 7.573, "b": 7.585, "c": 7.714, "alpha": 104.63, "beta": 105.54, "gamma": 105.32}, "sites": [["Sr", "2i", 0.153, 0.6695, 0.7624], ["Sr", "2i", 0.2328, 0.8482, 0.337], ["Sr", "2i", 0.3344, 0.2384, 0.8448], ["Mn", "1a", 0, 0, 0], ["In", "1h", 0.5, 0.5, 0.5], ["B", "2i", 0.1266, 0.2057, 0.4603], ["B", "2i", 0.2075, 0.4508, 0.1286], ["B", "2i", 0.449, 0.1309, 0.2064], ["O", "2i", 0.0034, 0.9372, 0.7089], ["O", "2i", 0.0625, 0.3142, 0.5825], ["O", "2i", 0.0713, 0.2679, 0.0044], ["O", "2i", 0.2275, 0.5081, 0.3205], ["O", "2i", 0.268, 0.0029, 0.0684], ["O", "2i", 0.2998, 0.5743, 0.0537], ["O", "2i", 0.3255, 0.2291, 0.5123], ["O", "2i", 0.4282, 0.9436, 0.6982], ["O", "2i", 0.4933, 0.6734, 0.7718]], "relaxed_in": "r²SCAN+U (U = 1.7 eV on Mn)", "starting_structure": "a calculated one from the Materials Cloud three-dimensional crystals database, as copied in the data set Massive Atomic Diversity", "slab": {"atoms": 160, "thickness_A": 12.4, "surface_cell": {"a": 7.58, "b": 20.46, "gamma": 89.0}}}, "values": {"mean_surface_energy_J_per_m2": null, "ionisation_energy_eV": null, "electron_affinity_eV": null}, "ground_state": {"method": "r²SCAN+U", "program": "dft", "energy_above_hull_meV_per_atom": 0, "magnetic_order": "ferromagnetic", "kind_of_order_is_decided_in_this_method": false}, "notes_on_the_results": {"notes": ["More than 3.5 Å below the face, neighbouring atoms move 0.5 Å against each other as the slab relaxes, so it may no longer be a piece of this crystal. So its figures are unreliable, and none is given as a value.", "The remaining notes are on the crystal's structure and ground state.", "The crystal's relaxation began in space group R-3 with 32 atoms in the primitive cell, and didn't keep that symmetry.", "The magnetic order is undecided, since the lowest states are too close to rank with confidence. The spins lie 7.6 Å or more apart and hardly couple, so they would be paramagnetic at all but the lowest temperatures.", "The gap depends on the order: in r²SCAN+U and on the same k-points, another state, with opposed spins and no net moment, has a gap that is 0.07 eV wider."], "on_the_method": {"known_error": "None applies, since it gives no value."}}, "run_times": {"this_property": ["The learned potential PET-OMat, first guess at the structure, which DFT may not use (32 atoms): 14 s on 4 vCPUs (AMD EPYC).", "The learned potential PET-OMat, screening and relaxations of candidate slabs, 6 runs: from 8 s (at most 96 atoms) to 10 min (at most 96 atoms, 13 faces) on 16 vCPUs, summing to 33 min.", "r²SCAN+U relaxation in a fixed cell, 9 runs (spin-polarised): from 49 s (32 atoms, 30 k-points, 7 steps) to 15 min (256 atoms, 3 k-points, cell with vacuum, 7 steps) on 16 vCPUs, summing to 55 min.", "r²SCAN+U single point, 12 runs (spin-polarised): from 14 s (32 atoms, 30 k-points) to 8.8 min (160 atoms, 8 k-points, cell with vacuum) on 16 vCPUs (AMD EPYC), summing to 44 min.", "r²SCAN+U single point with band energies, 3 runs (spin-polarised): from 13 s (32 atoms, 3×3×3 k-mesh, bands at 1 k-point) to 20 min (256 atoms, 3 k-points, bands at 11 k-points, cell with vacuum) on 16 vCPUs (AMD EPYC), summing to 36 min.", "HSE06 single point with band energies (32 atoms, 3×3×3 k-mesh, bands at 1 k-point, spin-polarised): 71 s on 16 vCPUs (AMD EPYC).", "HSE06 single point (128 atoms, 2 k-points, spin-polarised, cell with vacuum): 75 min on 32 vCPUs (Intel Xeon).", "Together these used 85 vCPU-hours.", "These runs were for 4 cuts of its faces together."]}}